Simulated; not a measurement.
{"formula": "Cs3SrMg2Cl9", "space_group": "P-3m1", "property": "refractive index and optical absorption", "method": {"name": "r²SCAN+rVV10 by independent particles, moved to HSE06's gap, without excitons, local fields, phonons or spin–orbit coupling", "program": "dft", "known_error": "In our tests on 54 crystals with direct gaps over 1.2 eV, it missed the refractive index measured below the gap by 3% on average, while Abbe numbers were about a quarter too high, and absorption near the edge was often only half the measured."}, "notes": ["The onsets rest on HSE06's gap, which is too narrow in such halides, and leave out excitons, which lower a real edge and so take back part of that error. In our tests on five, that gap lay from 1.5 eV under the measured edge of absorption to 0.3 above it.", "The remaining notes are on the crystal's structure and ground state.", "The gap of a halide in r²SCAN+rVV10 is typically 25 to 35% too narrow, by our tests."], "values": {"refractive_index_at_long_wavelengths": 1.69, "electronic_permittivity": 2.87, "refractive_index_at_589_nm": 1.71, "birefringence_at_long_wavelengths": 0.001, "birefringence_at_589_nm": 0.001, "abbe_number": 49, "onset_of_direct_absorption_at_1_per_μm_eV": 6.66, "onset_above_band_gap_eV": 0.3, "onset_of_direct_absorption_at_10_per_μm_eV": 7.44, "direct_absorption_at_589_nm_per_μm": 0, "efficiency_of_an_ideal_solar_cell_0.5_μm_thick_by_direct_absorption_percent": 0.0}, "structure": {"cell": {"a": 7.361, "c": 9.081}, "sites": [["Cs", "1a", 0, 0, 0], ["Cs", "2d", "1/3", "2/3", 0.3286], ["Sr", "1b", 0, 0, 0.5], ["Mg", "2d", "1/3", "2/3", 0.8464], ["Cl", "3e", 0.5, 0, 0], ["Cl", "6i", 0.1766, 0.8234, 0.6842]], "relaxed_in": "r²SCAN+rVV10", "starting_structure": "a calculated one from the Alexandria database"}, "ground_state": {"method": "r²SCAN+rVV10", "program": "dft", "energy_above_hull_meV_per_atom": 13, "magnetic_order": "none"}, "notes_on_the_results": {"notes": ["Every transition is moved up by 0.62 eV, which makes the least direct gap 6.47 eV, as in HSE06. The band gap in HSE06 is 6.37 eV, and without phonons nothing is absorbed between the two.", "The transition across r²SCAN+rVV10's least direct gap, at Γ, is forbidden or nearly so: its Kane energy 2|p|²/m is under 0.01 eV. The first transition at that point whose mean Kane energy is 1 eV or more lies 0.18 eV higher.", "Up to 13 eV, the mean ε₂, smoothed by 0.1 eV, has peaks of 3.8 at 8.2 eV, 4.0 at 9.1 eV, 4.1 at 10.8 eV and 3.3 at 12.3 eV."]}, "run_times": {"this_property": ["HSE06 single point with band energies (15 atoms, 18 k-points, bands at 2 k-points): 23 s on 16 vCPUs (Intel Xeon).", "r²SCAN+rVV10 single point with independent-particle optics (15 atoms, 36 k-points, 147 bands, k·p interpolation between the k-points): 71 s on 4 vCPUs (Intel Xeon).", "r²SCAN+rVV10 single point with independent-particle optics (15 atoms, 36 k-points, 1 k-point for the optics, 52 empty bands): 37 s on 4 vCPUs (Intel Xeon).", "Together these used 13 vCPU-minutes."]}}